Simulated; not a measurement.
{"material": "amorphous C₅₇Si₂₇H₁₆ at 2.452 g/cm³", "family": "covalent amorphous films", "design": {"base": "C", "second": "Si", "second_percent": 27, "third": "H", "third_percent": 16, "fourth": null, "fourth_percent": 0, "packing": 94}, "nominal_atomic_percent": {"C": 57.0, "H": 16.0, "Si": 27.0}, "method": "One cell of this glass, which learned potentials quenched from the melt and DFT then relaxed. One cell's values scatter about the glass's. Springs hindered gas molecules from forming while it was hot, and where there is Si they also hinder any O from bonding to C or H. The density is an input. So fast a quench leaves far more dangling bonds than a real film has, and the composition may really crystallise or unmix. VASP then calculated the cells in r²SCAN+rVV10 at one k-point, without spin. A cell counts as relaxed if no force is over 0.15 eV/Å. A learned potential proposes how the ions follow a strain or a field, and directions in which it slides are pinned. That can leave one cell's modulus a fifth too high. The moduli are Voigt's averages, an upper bound. Neighbours are counted within 0.4 Å of the sum of their covalent radii but not across four-membered rings, and their means are over the atoms other than hydrogen. The mean bond length averages each kind of bond's median, and leaves out bonds to hydrogen. The formation energy is from the elements' crystals and molecules, whose runs had their own cutoff and k-meshes, with no correction. The electrons' responses are plain r²SCAN's. The spectrum is of independent electrons on a finer mesh, with the empty bands raised by HSE06's shift. The index is at 633 nm, from ε∞ in a finite field, with that spectrum's dispersion. A defect's absorption can pull a cell's index below √ε∞.", "check_against_measurements": {"summary": "Against measurements on deposited films, at their measured densities, this method's mean error, and its root-mean-square error in a change, were: Young's modulus 15% high and 31% (9 cases, and 4 with no value); index 31% high and 76% (10 cases, and 7 with no value); dielectric constant κ 4% low and 23% (13 cases, and 1 with no value). Over amorphous materials of all sorts, they were 1% high and 2% for 50 bond lengths, and 1% high and 13% for 53 coordination numbers. The index did no better than predicting no change. No formation energy or thermal conductivity was compared.", "properties": {"Young's modulus": {"bar": "missed, with an error in a change of 31%, against a bar of 22% and 143% for predicting no change", "least_change_taken_as_resolved": "37%"}, "dielectric constant κ": {"bar": "missed, with an error in a change of 23%, against a bar of 15% and 40% for predicting no change", "least_change_taken_as_resolved": "27%"}, "mean bond length": {"bar": "missed, with an error in a change of 2.7% among films, against a bar of 2% and 22% for predicting no change", "least_change_taken_as_resolved": "4%"}, "mean coordination number": {"bar": "missed, with an error in a change of 13% (15% among films), against a bar of 10% and 69% for predicting no change", "least_change_taken_as_resolved": "17%"}}, "failed": {"refractive index": "an error in a change of 76%, against a bar of 3.5% and 18% for predicting no change"}}, "atoms_in_the_cell": {"C": 64, "H": 18, "Si": 30}, "density_g_per_cm3": 2.452, "youngs_modulus_gpa": 177.325, "mean_coordination": 3.596, "mean_bond_length_angstrom": 1.77, "formation_energy_ev_per_atom": 0.316, "pressure_gpa": 4.85, "bulk_modulus_gpa": 131.823, "shear_modulus_gpa": 69.495, "hse06_gap_between_levels_at_gamma_ev": 0.29, "failures": ["It gave no response to a field. Its gap in r²SCAN is under 0.25 eV, which is too narrow for a finite field."], "structure_from_the_learned_potential": {"cubic_cell_side_angstrom": 10.334, "positions_angstrom": {"C": [[5.6, 4.856, 5.944], [6.031, 2.749, 3.974], [7.157, 5.767, 2.593], [0.873, 9.393, 0.897], [2.682, 1.456, 1.627], [3.925, 4.623, 9.009], [1.653, 3.876, 9.396], [3.517, 0.926, 8.158], [0.396, 4.117, 9.926], [5.86, 1.271, 8.692], [2.578, 4.909, 3.784], [2.252, 0.188, 7.766], [10.141, 5.47, 9.833], [2.091, 7.403, 7.629], [3.29, 4.715, 2.587], [8.63, 0.03, 9.75], [9.111, 9.836, 3.577], [8.481, 5.259, 4.596], [0.908, 6.531, 10.329], [6.515, 8.216, 2.395], [7.814, 4.818, 3.322], [7.873, 3.493, 2.665], [8.931, 0.222, 2.431], [1.539, 0.192, 9.079], [4.701, 4.526, 4.943], [10.133, 3.095, 0.303], [6.04, 0.159, 5.71], [0.246, 1.787, 0.138], [3.934, 0.731, 3.607], [7.39, 7.171, 2.831], [5.608, 2.744, 8.738], [2.61, 4.903, 9.455], [6.669, 3.494, 9.356], [2.425, 0.364, 3.776], [4.301, 3.267, 8.674], [3.305, 4.947, 4.977], [9.969, 2.792, 5.095], [3.272, 2.293, 8.516], [7.451, 2.787, 10.216], [3.598, 8.593, 2.102], [1.715, 2.165, 2.549], [1.986, 2.592, 8.988], [4.747, 0.365, 8.361], [4.074, 1.368, 2.216], [1.85, 6.207, 6.721], [2.279, 6.167, 10.003], [5.188, 3.867, 3.778], [7.038, 2.439, 3.031], [2.98, 5.695, 6.158], [0.853, 1.877, 5.039], [0.412, 5.802, 6.472], [8.091, 8.296, 5.807], [5.251, 7.758, 6.716], [6.678, 8.226, 8.806], [4.613, 5.867, 8.711], [9.575, 7.919, 8.306], [7.811, 5.776, 7.555], [1.352, 9.4, 9.824], [6.436, 9.501, 3.082], [8.76, 5.429, 0.222], [4.588, 4.249, 2.561], [1.132, 5.253, 3.716], [1.188, 1.52, 9.485], [1.57, 1.572, 3.746]], "H": [[9.367, 2.621, 4.192], [2.745, 1.866, 0.635], [1.617, 2.239, 5.74], [5.359, 9.46, 0.385], [4.232, 2.195, 5.954], [2.771, 4.868, 1.65], [0.755, 5.083, 2.704], [5.063, 4.018, 1.614], [2.241, 10.042, 4.621], [3.096, 7.675, 2.432], [1.061, 6.346, 3.861], [6.525, 5.453, 1.772], [0.047, 6.722, 5.946], [4.672, 0.754, 1.525], [1.221, 3.069, 2.244], [1.724, 0.901, 7.126], [0.561, 0.894, 5.426], [4.558, 2.328, 2.219]], "Si": [[10.237, 4.655, 5.019], [9.601, 6.067, 7.961], [9.64, 9.013, 6.751], [3.424, 7.274, 8.986], [9.085, 0.647, 7.969], [7.159, 0.725, 2.204], [9.826, 0.283, 0.853], [8.29, 8.568, 9.548], [8.543, 7.149, 4.387], [7.06, 7.505, 7.126], [0.373, 7.703, 1.515], [7.423, 4.628, 6.136], [4.636, 6.058, 6.895], [8.647, 2.545, 6.508], [5.035, 1.528, 4.921], [6.967, 0.949, 7.079], [4.598, 9.067, 5.707], [5.132, 8.173, 1.116], [7.445, 9.655, 4.686], [7.1, 0.995, 10.19], [2.28, 9.975, 1.983], [2.242, 8.988, 6.637], [8.522, 7.118, 1.089], [8.572, 3.696, 0.992], [0.911, 7.875, 8.973], [4.61, 9.346, 3.487], [7.336, 5.209, 9.288], [5.036, 8.86, 8.332], [5.867, 6.789, 9.774], [0.049, 8.403, 3.792]]}}, "structure_relaxed_by_dft": {"cubic_cell_side_angstrom": 10.334, "positions_angstrom": {"C": [[5.592, 4.845, 5.956], [6.044, 2.763, 4.013], [7.149, 5.758, 2.62], [0.884, 9.385, 0.897], [2.732, 1.426, 1.598], [3.885, 4.643, 9.002], [1.617, 3.892, 9.367], [3.504, 0.944, 8.128], [0.376, 4.132, 9.936], [5.857, 1.3, 8.674], [2.577, 4.901, 3.777], [2.241, 0.197, 7.748], [10.127, 5.485, 9.863], [2.053, 7.388, 7.64], [3.298, 4.695, 2.57], [8.625, 0.052, 9.778], [9.14, 9.855, 3.61], [8.489, 5.251, 4.617], [0.875, 6.523, 0.04], [6.586, 8.206, 2.341], [7.808, 4.802, 3.348], [7.865, 3.478, 2.689], [8.959, 0.239, 2.456], [1.54, 0.196, 9.072], [4.692, 4.535, 4.936], [10.13, 3.105, 0.314], [6.006, 0.135, 5.708], [0.262, 1.797, 0.168], [3.967, 0.723, 3.59], [7.395, 7.155, 2.868], [5.597, 2.782, 8.701], [2.572, 4.916, 9.423], [6.649, 3.517, 9.352], [2.451, 0.374, 3.769], [4.27, 3.292, 8.653], [3.297, 4.949, 4.967], [9.969, 2.78, 5.075], [3.244, 2.322, 8.489], [7.443, 2.805, 10.212], [3.648, 8.569, 2.088], [1.746, 2.157, 2.5], [1.951, 2.603, 8.964], [4.734, 0.397, 8.341], [4.127, 1.37, 2.204], [1.83, 6.184, 6.744], [2.255, 6.177, 10.016], [5.208, 3.884, 3.779], [7.037, 2.42, 3.067], [2.959, 5.674, 6.171], [0.851, 1.855, 5.002], [0.395, 5.794, 6.491], [8.137, 8.308, 5.828], [5.255, 7.74, 6.695], [6.663, 8.24, 8.798], [4.601, 5.894, 8.725], [9.547, 7.922, 8.37], [7.795, 5.783, 7.575], [1.421, 9.397, 9.829], [6.474, 9.469, 3.092], [8.738, 5.461, 0.242], [4.604, 4.258, 2.548], [1.132, 5.245, 3.707], [1.163, 1.527, 9.476], [1.58, 1.569, 3.706]], "H": [[9.372, 2.645, 4.154], [2.788, 1.813, 0.592], [1.621, 2.204, 5.711], [5.429, 9.511, 0.39], [4.184, 2.193, 5.958], [2.773, 4.817, 1.628], [0.74, 5.058, 2.698], [5.071, 4.016, 1.594], [2.266, 10.072, 4.631], [3.161, 7.638, 2.415], [1.069, 6.342, 3.86], [6.498, 5.462, 1.802], [0.007, 6.709, 5.97], [4.759, 0.779, 1.52], [1.263, 3.067, 2.186], [1.684, 0.903, 7.117], [0.551, 0.863, 5.37], [4.579, 2.347, 2.234]], "Si": [[10.242, 4.645, 5.023], [9.58, 6.077, 7.991], [9.666, 9.015, 6.836], [3.393, 7.314, 9.009], [9.061, 0.662, 8.002], [7.173, 0.72, 2.231], [9.853, 0.279, 0.874], [8.259, 8.595, 9.578], [8.591, 7.152, 4.397], [7.068, 7.509, 7.13], [0.365, 7.697, 1.546], [7.418, 4.624, 6.162], [4.617, 6.052, 6.909], [8.61, 2.535, 6.468], [5.025, 1.526, 4.941], [6.978, 0.921, 7.062], [4.562, 9.021, 5.677], [5.168, 8.208, 1.08], [7.478, 9.673, 4.704], [7.075, 1.009, 10.202], [2.307, 9.938, 1.98], [2.141, 8.98, 6.636], [8.492, 7.163, 1.101], [8.565, 3.708, 0.997], [0.894, 7.87, 9.013], [4.638, 9.337, 3.477], [7.321, 5.225, 9.314], [5.033, 8.879, 8.306], [5.854, 6.792, 9.747], [0.147, 8.433, 3.857]]}}, "run_times": ["melt and quenches on learned NEPs in LAMMPS, and an anneal on PET-MAD-S 1.6, 6 runs (111 to 114 atoms): 7,466 to 10,646 s each on 4 vCPUs (AMD EPYC).", "r²SCAN+rVV10 relaxation in VASP, 6 runs (111 to 114 atoms): 311 to 861 s each on 16 vCPUs (AMD EPYC, Intel Xeon).", "r²SCAN response to a field in VASP, with no result, 2 runs: 60 to 75 s each on 16 vCPUs (AMD EPYC, Intel Xeon).", "r²SCAN+rVV10 elastic constants in VASP, 6 runs (111 to 114 atoms): 592 to 1,262 s each on 16 vCPUs (AMD EPYC, Intel Xeon).", "HSE06 levels in VASP, 4 runs (111 to 114 atoms): 69 to 834 s each on 16 vCPUs (AMD EPYC, Intel Xeon).", "r²SCAN optical spectrum in VASP, 4 runs (111 to 114 atoms): 361 to 676 s each on 16 vCPUs (AMD EPYC, Intel Xeon).", "r²SCAN response to a field in VASP, 2 runs (111 to 112 atoms): 955 to 1,531 s each on 16 vCPUs (Intel Xeon).", "a step, with no result: 8,208 s on 16 vCPUs (AMD EPYC).", "r²SCAN+rVV10 force constants in VASP, 2 runs (111 to 112 atoms): 818 to 976 s each on 16 vCPUs (AMD EPYC)."]}